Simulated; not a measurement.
{"formula": "AgIn2AsSe2", "space_group": "I-4m2", "property": "relaxed structure and formation energy", "method": {"name": "r²SCAN+rVV10", "program": "dft", "known_error": "On compounds with a large volume per atom in our tests, it missed measured formation enthalpies by 0.06 eV per atom and volumes by 1.7% on average. Its competing phases and elements may have used any of our builds. Put on one zero, their energies agreed within 0.13 meV per atom in nine of ten, but about one magnetic run in fifty ended in another state."}, "notes": ["A learned potential took the relaxation's first steps, and DFT finished it. No distortion of lower symmetry was looked for, except any that an order of spins or orbitals brings, so the crystal may be unstable against one.", "The hull is built from a list of measured and predicted phases of these elements, in the same method. Most of those were relaxed by a learned potential and then loosely by DFT, which in a few left the potential's cell as it was.", "In our tests the cohesive energies of 22 transition metals missed by 0.4 eV per atom on average, and a compound carries its elements' errors in proportion.", "The formation energy is relative to fcc Ag, fcc In, grey As and trigonal Se.", "Our list of phases has no other structure of this formula, so none was compared.", "r²SCAN+rVV10 puts Cu's and Ag's filled d levels too high, so such a compound's gap is typically 0.6 to 1.1 eV too narrow, and can close."], "caution": "Some of these results are doubtful; see the notes after them.", "structure": {"cell": {"a": 4.247, "c": 18.492}, "sites": [["Ag", "2a", 0, 0, 0], ["In", "4e", 0, 0, 0.3327], ["As", "2c", 0, 0.5, 0.25], ["Se", "4f", 0, 0.5, 0.5841]], "relaxed_in": "r²SCAN+rVV10", "before_relaxation": {"source": "a calculated one, made by putting other elements into a structure from the Materials Project or the Crystallography Open Database and relaxing it with the learned potential PET-OMat", "space_group": "I-4m2", "cell": {"a": 4.33, "c": 18.708}, "sites": [["Ag", "2a", 0, 0, 0], ["In", "4e", 0, 0, 0.3329], ["As", "2c", 0, 0.5, 0.25], ["Se", "4f", 0, 0.5, 0.5835]]}}, "values": {"formation_energy_eV_per_atom": -0.443, "energy_above_hull_meV_per_atom": 15, "cohesive_energy_eV_per_atom": 3.26, "band_gap_eV": 0.05, "gap_is_direct": true, "least_direct_gap_eV": 0.05, "density_g_per_cm3": 5.68, "volume_Å3_per_atom": 27.8, "magnetic_order": "none", "dimensions_of_bonding": 3, "is_polar": false, "nearest_neighbours_Å": {"In–As": 2.62, "In–Se": 2.62, "Ag–Se": 2.63}, "neighbours": {"Ag": "4 Se at 2.63 Å [AgSe₄ tetrahedron]", "In": "2 As at 2.62 Å and 2 Se at 2.62 Å [InAs₂Se₂ tetrahedron]", "As": "4 In at 2.62 Å", "Se": "2 In at 2.62 Å and 2 Ag at 2.63 Å"}, "lowest_mixture_of_other_formulas": [{"formula": "AgIn5Se8", "space_group": "F-43m", "share_of_atoms": 0.583, "formation_energy_eV_per_atom": -0.63, "structure_is_by_analogy": true}, {"formula": "InAs", "space_group": "F-43m", "share_of_atoms": 0.25, "formation_energy_eV_per_atom": -0.36, "structure_is_from": "the Materials Project"}, {"formula": "Ag", "share_of_atoms": 0.125}, {"formula": "As", "share_of_atoms": 0.042}], "energy_above_that_mixture_meV_per_atom": 15}, "notes_on_the_results": {"notes": ["With a gap as narrow as this crystal's, r²SCAN+rVV10 can put the wrong valley lowest, as it does in Ge.", "Through its 4 Se, Ag shares corners with 4 Ag (Ag–Se–Ag 108°) and 8 In. Through its 2 As and 2 Se, In shares corners with 4 Ag and 8 In (In–Se/As–In 108 to 110°).", "The AgIn₅Se₈ in the mixture lies 6 meV per atom below a measured form, which is in space group P-42m (COD 1509418).", "No moments survive from a start with parallel spins.", "The band gap is direct, at Γ."]}, "run_times": {"relaxation_and_ground_state": ["r²SCAN+rVV10 single point, 4 runs (6 atoms): from 8 s (64 k-points, spin-polarised) to 17 s (512 k-points) on 4 vCPUs (Intel Xeon), summing to 50 s.", "r²SCAN+rVV10 relaxation (6 atoms, 243 k-points, 6 steps): 16 s on 4 vCPUs (Intel Xeon).", "r²SCAN+rVV10 single point with band energies (6 atoms, 243 k-points, bands at 157 k-points): 6 s on 16 vCPUs (AMD EPYC).", "r²SCAN+rVV10 single point with band energies, 2 runs (6 atoms, 243 k-points, bands at 3 k-points): 12 to 13 s each on 4 vCPUs (Intel Xeon).", "Together these used 7.7 vCPU-minutes."]}}